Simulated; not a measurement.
{"formula": "AuTe2F", "space_group": "Cm", "property": "orbital make-up of the electronic states", "method": {"name": "r²SCAN+rVV10, with Löwdin's projections of the states", "program": "our DFT code", "known_error": "In our tests on 61 crystals, our DFT code and VASP agreed within 0.05 eV on a centre and 1 point on a share nine times in ten, but another choice of orbitals often changes a share by 10 to 60% of itself, and typically moves a centre by 0.1 eV, or by 0.3 for an early metal's d and 0.7 for a metal's p."}, "notes": ["Our DFT code projects the states on free atoms' orbitals, made orthogonal by Löwdin's method, and our own script averages over energy, so counts and shares are approximate.", "A shell's centre is the mean energy of the middle 80% of its filled states, over all its element's atoms, and its marks are the means around their 10% and 90% points. Its count includes its share of the bonds, so a formally empty shell has one too.", "What a shell has below the lowest energy that is counted, as in the 2s bands of N, O and F, is left out, so its count can be short.", "Energies are from the Fermi level, and states are counted down to −12 eV, or −17 for Te 5s. A shell may have gaps between its marks, so its centre is a mean and needn't be a level. Weight in a distant band can pull a mark far out, and the centre too.", "Densities of states are of both spins, and are converged to about 5%, except beside narrow peaks and in dips. Those at the Fermi level are averaged over about 0.1 eV, so beside a steep edge they take in its tail.", "The rest of the states lies in shells that aren't named, such as most elements' outer s, or in no orbital, as between the atoms. Most metals' empty p shells aren't projected on, so their neighbours' counts and shares take in part of that weight.", "These states are calculated without spin–orbit coupling, which would split Au 5d and Te 5p."], "caution": "The crystal's structure or ground state is in some doubt; see the notes after the results.", "structure": {"cell": {"a": 10.976, "b": 3.994, "c": 4.589, "beta": 103.56}, "sites": [["Au", "2a", 0, 0, 0], ["Te", "2a", 0.3876, 0, 0.6532], ["Te", "2a", 0.6019, 0, 0.3617], ["F", "2a", 0.2529, 0, 0.9083]], "relaxed_in": "r²SCAN+rVV10", "starting_structure": "a calculated one from the Open Quantum Materials Database"}, "values": {"filled_shells": {"Au 5d": {"electrons_per_atom": 9.5, "centre_eV": -5.0, "lower_mark_eV": -6.5, "upper_mark_eV": -3.5}, "Te 5s": {"electrons_per_atom": 1.9, "centre_eV": -11.63, "lower_mark_eV": -13.2, "upper_mark_eV": -5.8}, "Te 5p": {"electrons_per_atom": 3.8, "centre_eV": -3.47, "lower_mark_eV": -6.5, "upper_mark_eV": -1.2}, "F 2p": {"electrons_per_atom": 5.6, "centre_eV": -4.72, "lower_mark_eV": -6.4, "upper_mark_eV": -2.7}}, "states_at_the_fermi_level_per_eV_per_atom": 0.033, "mean_states_per_eV_per_atom_in_ranges_from_the_fermi_level": {"−1.5 to 0 eV": 0.22, "−0.3 to 0 eV": 0.031, "0 to 0.3 eV": 0.051, "0 to 1.5 eV": 0.32}, "shares_at_the_fermi_level_percent": {"Te 5p": 78, "Au 5d": 11, "Te 5s": 6, "F 2p": 3, "the rest": 3}, "states_at_the_fermi_level_per_eV_per_atom_of_its_element": {"Au 5d": 0.015, "Te 5s": 0.004, "Te 5p": 0.051, "F 2p": 0.003}}, "ground_state": {"method": "r²SCAN+rVV10", "program": "our DFT code", "energy_above_hull_meV_per_atom": 85, "magnetic_order": "none"}, "notes_on_the_results": {"notes": ["Within 1.5 eV of the Fermi level the density of states, per eV and atom and averaged over about 0.1 eV, is highest (0.85) at the lower end of that range. Within 1.5 eV of the Fermi level it is lowest (0.029) at −0.10 eV.", "The remaining notes are on the crystal's structure and ground state.", "The ground state's bands, in r²SCAN+rVV10, touch or overlap only slightly, and that functional can close a real gap."]}, "run_times": {"this_property": ["Our DFT code, r²SCAN+rVV10 single point with density of states (4 atoms, 800 k-points, 4,860-point k-mesh for the density of states): 36 s on 16 vCPUs (AMD EPYC)."]}}